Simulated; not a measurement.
{"formula": "Zn3Al5", "space_group": "P4/mmm", "property": "surface energy and work function", "of": {"face": "(1 0 4)", "termination": "Zn3Al5, with Zn3Al5 at 2.28 Å beneath it as cut"}, "method": {"name": "r²SCAN on a slab", "program": "dft", "known_error": "In our r²SCAN tests, work functions were 0.2 eV too low on average and up to 0.7 (37 faces of 16 crystals), and five elements' mean surface energies within 21% of measurement; compounds' are untested."}, "notes": ["The surface stress is rough: in our test on one face of a metal, it went from 0.8 to 1.9 N/m with the mesh and the thickness.", "The cut breaks 24.1 Al–Al (2.81 to 2.84 Å), 13.0 Zn–Zn (2.71 to 2.81 Å) and 7.4 Zn–Al (2.77 Å) bonds per nm², for the two new faces together.", "The slab is bare and stoichiometric. A learned potential (PET-OMat) chose its cut and starting positions, from which r²SCAN relaxed it. A reconstruction may have been missed, and no other thickness was tried."], "caution": "Some of these results are doubtful; see the notes after them.", "values": {"surface_energy_J_per_m2": 0.78, "work_function_eV": 4.13, "tensile_surface_stress_averaged_over_directions_N_per_m": 2.4, "outer_atoms_move_out_from_slab_middle_A": {"Al": {"least": -0.03, "greatest": 0.13}, "Zn": {"least": -0.1, "greatest": 0.03}}}, "structure": {"cell": {"a": 2.812, "c": 15.545}, "sites": [["Zn", "1a", 0, 0, 0], ["Zn", "2h", 0.5, 0.5, 0.1183], ["Al", "1b", 0, 0, 0.5], ["Al", "2g", 0, 0, 0.242], ["Al", "2h", 0.5, 0.5, 0.3721]], "relaxed_in": "r²SCAN", "starting_structure": "a calculated one from the Alexandria database", "slab": {"atoms": 40, "thickness_A": 11.4, "surface_cell": {"a": 2.81, "b": 19.19, "gamma": 90.0}}}, "ground_state": {"method": "r²SCAN", "program": "dft", "energy_above_hull_meV_per_atom": 17, "magnetic_order": "none"}, "notes_on_the_results": {"notes": ["The final run, on a finer mesh than the relaxation's, leaves forces of up to 0.08 eV/Å, so the moves are rough."]}, "run_times": {"this_property": ["The learned potential PET-OMat, first guess at the structure, which DFT may not use (8 atoms): 12 s on 4 vCPUs (AMD EPYC).", "The learned potential PET-OMat, screening and relaxations of candidate slabs, 3 runs (at most 112 atoms): from 30 s (1 face) to 2.9 min (15 faces) on 16 vCPUs (AMD EPYC), summing to 4.3 min.", "r²SCAN relaxation in a fixed cell, 4 runs (cell with vacuum): from 24 s (16 atoms, 91 k-points, 4 steps) to 59 s (40 atoms, 26 k-points, 4 steps) on 16 vCPUs (Intel Xeon), summing to 3.0 min.", "r²SCAN relaxation in a fixed cell, 2 runs (8 atoms, 169 k-points, cell with vacuum): 17 s (4 steps) and 19 s (5 steps) on 4 vCPUs (Intel Xeon).", "r²SCAN single point, 6 runs: from 30 s (16 atoms, 1,000 k-points) to 1.7 min (40 atoms, 60 k-points, cell with vacuum) on 16 vCPUs (Intel Xeon), summing to 5.9 min.", "r²SCAN single point, 4 runs (8 atoms): from 19 s (400 k-points, cell with vacuum) to 40 s (1,920 k-points) on 4 vCPUs (Intel Xeon), summing to 1.7 min.", "Together these used 3.7 vCPU-hours.", "These runs were for 6 cuts of its faces together."]}}